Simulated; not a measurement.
{"formula": "Ta2AuZn", "space_group": "Cmm2", "property": "plasma frequency and Fermi velocity", "method": {"name": "r²SCAN", "program": "The DFT code and BoltzTraP2 26.3.1", "known_error": "In our tests on 28 metals, its plasma frequencies missed the measured ones by 13% in the median and were mostly too high, most of all in the magnets Fe and FeSn, at 1.7 and 2.6 times the measured."}, "notes": ["BoltzTraP2 interpolated the bands from 1237 irreducible k-points. The sums over the Fermi surface are at 300 K, without spin–orbit coupling. The plasma frequency is Drude's, unscreened. All electrons are taken to have one mean free path λ, which isn't calculated. Correlations that make electrons heavier are left out."], "values": {"plasma_frequency_eV": 5.34, "rms_fermi_velocity_1e5_m_per_s": 5.56, "resistivity_times_mean_free_path_1e-16_ohm_m2": 10.8, "lowest_plasma_frequency_eV": 4.46, "highest_plasma_frequency_eV": 5.77, "resistivity_times_mean_free_path_along_best_axis_1e-16_ohm_m2": 8.87, "resistivity_times_mean_free_path_along_worst_axis_1e-16_ohm_m2": 16.9}, "structure": {"cell": {"a": 3.667, "b": 4.29, "c": 8.532}, "sites": [["Ta", "2a", 0, 0, 0], ["Ta", "2b", 0, 0.5, 0.2654], ["Au", "2a", 0, 0, 0.5217], ["Zn", "2b", 0, 0.5, 0.7563]], "relaxed_in": "r²SCAN", "starting_structure": "a calculated one from the Alexandria database"}, "ground_state": {"method": "r²SCAN", "program": "dft", "energy_above_hull_meV_per_atom": 79, "magnetic_order": "none"}, "notes_on_the_results": {"notes": ["The plasma frequency is 5.77 eV along a, 5.68 along b and 4.46 along c, with a root mean square of 5.34. On their own k-mesh, these sums have 0.59 states per eV and atom at the Fermi level.", "The resistivity times λ is 8.87 × 10⁻¹⁶ Ω m² along a, 9.35 along b and 16.9 along c, with a harmonic mean of 10.8."]}, "run_times": {"this_property": ["r²SCAN single point with band energies, 4 runs (4 atoms, 726 k-points): from 19 s (bands at 187 k-points) to 30 s (bands at 320 k-points) on 4 vCPUs (AMD EPYC), summing to 95 s.", "r²SCAN single point with band energies (4 atoms, 726 k-points, bands at 1,237 k-points): 17 s on 16 vCPUs (AMD EPYC).", "BoltzTraP2, band interpolation and Boltzmann transport, 3 runs (4 atoms, 4 bands): from 13 s (187 irreducible k-points) to 14 s (1,237 irreducible k-points) on 4 vCPUs, summing to 41 s.", "Together these used 14 vCPU-minutes."]}}